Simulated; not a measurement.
{"series": "dissociative adsorption, as the crystal changes (reaction: CH₄(g) → CH₃* + H*; face: (0001)-2×2 with metal adatoms; cover of the other sites: none; site: an adatom and the nearest rest atom)", "what_changes": "the crystal", "about": "These values are gathered from the members' own records, and the series may have further members that aren't given here. A pair of members is compared in the methods that have both. The methods disagree on it if two put it in opposite orders, each by more than any stated margin, and it's otherwise too close to tell if one is within that margin. Signs are counted likewise. A percentage is null where the mean size is within the margin. Agreement between methods doesn't show that they're right.", "quantities": [{"quantity": "the barrier from the lowest earlier minimum on the surface to the saddle, in eV", "methods_and_checks": ["Plane-wave PAW DFT on slabs in the DFT code, with no zero-point terms. A learned potential proposed the structures, r²SCAN+rVV10 converged them, and any other method is a single point on those. This sort of step missed our check against measurements. Against 3 measured activation energies of hydrides' and HCl's sticking on Si(001) and Ge(001), with zero-point terms added and the lowest of our mechanisms for each, r²SCAN+rVV10 was off by 0.33 eV on average (98% of their mean size), and too low in each. On the same structures the error was 0.26 eV (77%) in HSE06-D3(BJ), 0.21 eV (62%) in rev-vdW-DF2, 0.19 eV (57%) in RPBE. An apparent activation energy of sticking is only a rough measure of the saddle's energy from the gas. RPBE has no dispersion term, so can put a state that dispersion binds, as it does a large adsorbed molecule, far too high. The methods' agreement is therefore also counted without it."], "members": [{"member": "GaN, at an adatom and the nearest rest atom (bare Ga and bare Ga)", "r²SCAN+rVV10": 1.11, "HSE06-D3(BJ)": 1.17, "rev-vdW-DF2": 1.14, "RPBE": 1.33}, {"member": "InN, at an adatom and the nearest rest atom (bare In and bare In)", "note": "Its own record lists a doubt. One of its states has partly filled levels, and so no true spin state.", "r²SCAN+rVV10": 1.75, "HSE06-D3(BJ)": 1.81, "rev-vdW-DF2": 1.7, "RPBE": 1.87}], "agreement": {"margin": 0.03, "all methods but RPBE": {"on_each_member's_sign": {"agree": 2, "disagree": 0}, "on_each_pair's_order": {"agree": 1, "disagree": 0}}, "all methods": {"on_each_member's_sign": {"agree": 2, "disagree": 0}, "on_each_pair's_order": {"agree": 1, "disagree": 0}}, "HSE06-D3(BJ) against r²SCAN+rVV10": {"on_each_member's_sign": {"agree": 2, "disagree": 0}, "on_each_pair's_order": {"agree": 1, "disagree": 0}, "mean_difference": 0.06, "mean_absolute_difference_as_percent_of_the_mean_size": 4.2, "mean_absolute_difference_in_changes_between_members_as_percent_of_their_mean_size": 0.0}, "rev-vdW-DF2 against r²SCAN+rVV10": {"on_each_member's_sign": {"agree": 2, "disagree": 0}, "on_each_pair's_order": {"agree": 1, "disagree": 0}, "mean_difference": -0.01, "mean_absolute_difference_as_percent_of_the_mean_size": 2.8, "mean_absolute_difference_in_changes_between_members_as_percent_of_their_mean_size": 12.5}, "RPBE against r²SCAN+rVV10": {"on_each_member's_sign": {"agree": 2, "disagree": 0}, "on_each_pair's_order": {"agree": 1, "disagree": 0}, "mean_difference": 0.17, "mean_absolute_difference_as_percent_of_the_mean_size": 11.9, "mean_absolute_difference_in_changes_between_members_as_percent_of_their_mean_size": 15.6}}}, {"quantity": "the largest rise on the whole way from the reactants to the products, any desorption included, in eV", "methods_and_checks": ["Plane-wave PAW DFT on slabs in the DFT code, with no zero-point terms. A learned potential proposed the structures, r²SCAN+rVV10 converged them, and any other method is a single point on those. This sort of step missed our check against measurements. Against 3 measured activation energies of hydrides' and HCl's sticking on Si(001) and Ge(001), with zero-point terms added and the lowest of our mechanisms for each, r²SCAN+rVV10 was off by 0.33 eV on average (98% of their mean size), and too low in each. On the same structures the error was 0.26 eV (77%) in HSE06-D3(BJ), 0.21 eV (62%) in rev-vdW-DF2, 0.19 eV (57%) in RPBE. An apparent activation energy of sticking is only a rough measure of the saddle's energy from the gas. RPBE has no dispersion term, so can put a state that dispersion binds, as it does a large adsorbed molecule, far too high. The methods' agreement is therefore also counted without it."], "members": [{"member": "GaN, at an adatom and the nearest rest atom (bare Ga and bare Ga)", "r²SCAN+rVV10": 1.11, "HSE06-D3(BJ)": 1.17, "rev-vdW-DF2": 1.14, "RPBE": 1.63}, {"member": "InN, at an adatom and the nearest rest atom (bare In and bare In)", "note": "Its own record lists a doubt. One of its states has partly filled levels, and so no true spin state.", "r²SCAN+rVV10": 1.75, "HSE06-D3(BJ)": 1.81, "rev-vdW-DF2": 1.7, "RPBE": 2.04}], "agreement": {"margin": 0.03, "all methods but RPBE": {"on_each_member's_sign": {"agree": 2, "disagree": 0}, "on_each_pair's_order": {"agree": 1, "disagree": 0}}, "all methods": {"on_each_member's_sign": {"agree": 2, "disagree": 0}, "on_each_pair's_order": {"agree": 1, "disagree": 0}}, "HSE06-D3(BJ) against r²SCAN+rVV10": {"on_each_member's_sign": {"agree": 2, "disagree": 0}, "on_each_pair's_order": {"agree": 1, "disagree": 0}, "mean_difference": 0.06, "mean_absolute_difference_as_percent_of_the_mean_size": 4.2, "mean_absolute_difference_in_changes_between_members_as_percent_of_their_mean_size": 0.0}, "rev-vdW-DF2 against r²SCAN+rVV10": {"on_each_member's_sign": {"agree": 2, "disagree": 0}, "on_each_pair's_order": {"agree": 1, "disagree": 0}, "mean_difference": -0.01, "mean_absolute_difference_as_percent_of_the_mean_size": 2.8, "mean_absolute_difference_in_changes_between_members_as_percent_of_their_mean_size": 12.5}, "RPBE against r²SCAN+rVV10": {"on_each_member's_sign": {"agree": 2, "disagree": 0}, "on_each_pair's_order": {"agree": 1, "disagree": 0}, "mean_difference": 0.405, "mean_absolute_difference_as_percent_of_the_mean_size": 28.3, "mean_absolute_difference_in_changes_between_members_as_percent_of_their_mean_size": 35.9}}}, {"quantity": "the saddle's energy from the gas, in eV", "methods_and_checks": ["Plane-wave PAW DFT on slabs in the DFT code, with no zero-point terms. A learned potential proposed the structures, r²SCAN+rVV10 converged them, and any other method is a single point on those. This sort of step missed our check against measurements. Against 3 measured activation energies of hydrides' and HCl's sticking on Si(001) and Ge(001), with zero-point terms added and the lowest of our mechanisms for each, r²SCAN+rVV10 was off by 0.33 eV on average (98% of their mean size), and too low in each. On the same structures the error was 0.26 eV (77%) in HSE06-D3(BJ), 0.21 eV (62%) in rev-vdW-DF2, 0.19 eV (57%) in RPBE. An apparent activation energy of sticking is only a rough measure of the saddle's energy from the gas. RPBE has no dispersion term, so can put a state that dispersion binds, as it does a large adsorbed molecule, far too high. The methods' agreement is therefore also counted without it."], "members": [{"member": "GaN, at an adatom and the nearest rest atom (bare Ga and bare Ga)", "r²SCAN+rVV10": 0.9, "HSE06-D3(BJ)": 0.92, "rev-vdW-DF2": 1.02, "RPBE": 1.63}, {"member": "InN, at an adatom and the nearest rest atom (bare In and bare In)", "note": "Its own record lists a doubt. One of its states has partly filled levels, and so no true spin state.", "r²SCAN+rVV10": 1.43, "HSE06-D3(BJ)": 1.45, "rev-vdW-DF2": 1.5, "RPBE": 2.04}], "agreement": {"margin": 0.03, "all methods but RPBE": {"on_each_member's_sign": {"agree": 2, "disagree": 0}, "on_each_pair's_order": {"agree": 1, "disagree": 0}}, "all methods": {"on_each_member's_sign": {"agree": 2, "disagree": 0}, "on_each_pair's_order": {"agree": 1, "disagree": 0}}, "HSE06-D3(BJ) against r²SCAN+rVV10": {"on_each_member's_sign": {"agree": 2, "disagree": 0}, "on_each_pair's_order": {"agree": 1, "disagree": 0}, "mean_difference": 0.02, "mean_absolute_difference_as_percent_of_the_mean_size": 1.7, "mean_absolute_difference_in_changes_between_members_as_percent_of_their_mean_size": 0.0}, "rev-vdW-DF2 against r²SCAN+rVV10": {"on_each_member's_sign": {"agree": 2, "disagree": 0}, "on_each_pair's_order": {"agree": 1, "disagree": 0}, "mean_difference": 0.095, "mean_absolute_difference_as_percent_of_the_mean_size": 8.2, "mean_absolute_difference_in_changes_between_members_as_percent_of_their_mean_size": 9.4}, "RPBE against r²SCAN+rVV10": {"on_each_member's_sign": {"agree": 2, "disagree": 0}, "on_each_pair's_order": {"agree": 1, "disagree": 0}, "mean_difference": 0.67, "mean_absolute_difference_as_percent_of_the_mean_size": 57.5, "mean_absolute_difference_in_changes_between_members_as_percent_of_their_mean_size": 22.6}}}, {"quantity": "the adsorption energy, in eV", "methods_and_checks": ["Plane-wave PAW DFT on slabs in the DFT code, with no zero-point terms. A learned potential proposed the structures, r²SCAN+rVV10 converged them, and any other method is a single point on those. This sort of step missed our check against measurements. Against 3 measured activation energies of hydrides' and HCl's sticking on Si(001) and Ge(001), with zero-point terms added and the lowest of our mechanisms for each, r²SCAN+rVV10 was off by 0.33 eV on average (98% of their mean size), and too low in each. On the same structures the error was 0.26 eV (77%) in HSE06-D3(BJ), 0.21 eV (62%) in rev-vdW-DF2, 0.19 eV (57%) in RPBE. An apparent activation energy of sticking is only a rough measure of the saddle's energy from the gas. RPBE has no dispersion term, so can put a state that dispersion binds, as it does a large adsorbed molecule, far too high. The methods' agreement is therefore also counted without it."], "members": [{"member": "GaN, at an adatom and the nearest rest atom (bare Ga and bare Ga)", "r²SCAN+rVV10": -0.21, "HSE06-D3(BJ)": -0.25, "rev-vdW-DF2": -0.12, "RPBE": 0.3}, {"member": "InN, at an adatom and the nearest rest atom (bare In and bare In)", "note": "Its own record lists a doubt. One of its states has partly filled levels, and so no true spin state.", "r²SCAN+rVV10": -0.32, "HSE06-D3(BJ)": -0.36, "rev-vdW-DF2": -0.2, "RPBE": 0.17}], "agreement": {"margin": 0.03, "all methods but RPBE": {"on_each_member's_sign": {"agree": 2, "disagree": 0}, "on_each_pair's_order": {"agree": 1, "disagree": 0}}, "all methods": {"on_each_member's_sign": {"agree": 0, "disagree": 2}, "on_each_pair's_order": {"agree": 1, "disagree": 0}}, "HSE06-D3(BJ) against r²SCAN+rVV10": {"on_each_member's_sign": {"agree": 2, "disagree": 0}, "on_each_pair's_order": {"agree": 1, "disagree": 0}, "mean_difference": -0.04, "mean_absolute_difference_as_percent_of_the_mean_size": 15.1, "mean_absolute_difference_in_changes_between_members_as_percent_of_their_mean_size": 0.0}, "rev-vdW-DF2 against r²SCAN+rVV10": {"on_each_member's_sign": {"agree": 2, "disagree": 0}, "on_each_pair's_order": {"agree": 1, "disagree": 0}, "mean_difference": 0.105, "mean_absolute_difference_as_percent_of_the_mean_size": 39.6, "mean_absolute_difference_in_changes_between_members_as_percent_of_their_mean_size": 27.3}, "RPBE against r²SCAN+rVV10": {"on_each_member's_sign": {"agree": 0, "disagree": 2}, "on_each_pair's_order": {"agree": 1, "disagree": 0}, "mean_difference": 0.5, "mean_absolute_difference_as_percent_of_the_mean_size": 188.7, "mean_absolute_difference_in_changes_between_members_as_percent_of_their_mean_size": 18.2}}}, {"quantity": "the reaction energy, in eV", "methods_and_checks": ["Plane-wave PAW DFT on slabs in the DFT code, with no zero-point terms. A learned potential proposed the structures, r²SCAN+rVV10 converged them, and any other method is a single point on those. This sort of step missed our check against measurements. Against 3 measured activation energies of hydrides' and HCl's sticking on Si(001) and Ge(001), with zero-point terms added and the lowest of our mechanisms for each, r²SCAN+rVV10 was off by 0.33 eV on average (98% of their mean size), and too low in each. On the same structures the error was 0.26 eV (77%) in HSE06-D3(BJ), 0.21 eV (62%) in rev-vdW-DF2, 0.19 eV (57%) in RPBE. An apparent activation energy of sticking is only a rough measure of the saddle's energy from the gas. RPBE has no dispersion term, so can put a state that dispersion binds, as it does a large adsorbed molecule, far too high. The methods' agreement is therefore also counted without it."], "members": [{"member": "GaN, at an adatom and the nearest rest atom (bare Ga and bare Ga)", "r²SCAN+rVV10": -0.94, "HSE06-D3(BJ)": -0.97, "rev-vdW-DF2": -0.74, "RPBE": -0.14}, {"member": "InN, at an adatom and the nearest rest atom (bare In and bare In)", "note": "Its own record lists a doubt. One of its states has partly filled levels, and so no true spin state.", "r²SCAN+rVV10": -0.35, "HSE06-D3(BJ)": -0.42, "rev-vdW-DF2": -0.15, "RPBE": 0.3}], "agreement": {"margin": 0.03, "all methods but RPBE": {"on_each_member's_sign": {"agree": 2, "disagree": 0}, "on_each_pair's_order": {"agree": 1, "disagree": 0}}, "all methods": {"on_each_member's_sign": {"agree": 1, "disagree": 1}, "on_each_pair's_order": {"agree": 1, "disagree": 0}}, "HSE06-D3(BJ) against r²SCAN+rVV10": {"on_each_member's_sign": {"agree": 2, "disagree": 0}, "on_each_pair's_order": {"agree": 1, "disagree": 0}, "mean_difference": -0.05, "mean_absolute_difference_as_percent_of_the_mean_size": 7.8, "mean_absolute_difference_in_changes_between_members_as_percent_of_their_mean_size": 6.8}, "rev-vdW-DF2 against r²SCAN+rVV10": {"on_each_member's_sign": {"agree": 2, "disagree": 0}, "on_each_pair's_order": {"agree": 1, "disagree": 0}, "mean_difference": 0.2, "mean_absolute_difference_as_percent_of_the_mean_size": 31.0, "mean_absolute_difference_in_changes_between_members_as_percent_of_their_mean_size": 0.0}, "RPBE against r²SCAN+rVV10": {"on_each_member's_sign": {"agree": 1, "disagree": 1}, "on_each_pair's_order": {"agree": 1, "disagree": 0}, "mean_difference": 0.725, "mean_absolute_difference_as_percent_of_the_mean_size": 112.4, "mean_absolute_difference_in_changes_between_members_as_percent_of_their_mean_size": 25.4}}}]}